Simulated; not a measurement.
{"formula": "ZrTaO4", "space_group": "P2_1/c", "property": "Bader charges", "method": {"name": "r²SCAN, with Bader's analysis of the density", "program": "our DFT code", "known_error": "In our tests on over 100 crystals, our DFT code's and VASP's mean charges of an element differed by 0.01 e in the median, and by about 0.3 e at most, in perchlorates, where our DFT code's match a calculation with all the electrons."}, "notes": ["A Bader charge is not an oxidation state: in a salt it's usually smaller, and in an alloy it also counts how the atoms share the space.", "Our own script averages the atoms' charges, and gives any maximum of the density on a bond between two like atoms of a non-metal or metalloid to those atoms.", "Electrons between the atoms, as in an electride, count as an atom's unless the density has a maximum there.", "The values leave out spin–orbit coupling.", "The remaining notes are on the crystal's structure and ground state.", "Without a U, r²SCAN can turn an insulating oxide or halide with moments into a metal.", "r²SCAN can give a metal moments that are too large, or that the real one lacks, and can choose the wrong order."], "caution": "The crystal's structure or ground state is in some doubt; see the notes after the results.", "values": {"mean_charges_e": {"Zr": 2.56, "Ta": 2.78, "O": -1.34}, "mean_basin_volumes_Å3": {"Zr": 10.7, "Ta": 9.9, "O": 13.4}}, "structure": {"cell": {"a": 5.774, "b": 4.85, "c": 5.79, "beta": 114.03}, "sites": [["Zr", "2a", 0, 0, 0], ["Ta", "2d", 0.5, 0, 0.5], ["O", "4e", 0.1616, 0.1907, 0.3621], ["O", "4e", 0.3631, 0.7092, 0.6654]], "relaxed_in": "r²SCAN", "starting_structure": "a calculated one from the Alexandria database"}, "ground_state": {"method": "r²SCAN", "program": "our DFT code", "energy_above_hull_meV_per_atom": 117, "magnetic_order": "ferromagnetic", "kind_of_order_is_decided_in_this_method": false}, "notes_on_the_results": {"notes": ["The remaining notes are on the crystal's structure and ground state.", "The magnetic order is undecided, since the lowest states are too close to rank with confidence."]}, "run_times": {"this_property": ["Our DFT code, r²SCAN single point with Bader charges (12 atoms, 576 k-points, spin-polarised): 42 s on 16 vCPUs (AMD EPYC)."]}}